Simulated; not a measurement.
{"formula": "Ca2IrZnN", "space_group": "P4/mmm", "property": "relaxed structure and formation energy", "method": {"name": "r²SCAN", "program": "dft", "known_error": "On compounds other than oxides and halides in our tests, it missed measured formation enthalpies by 0.06 eV per atom and volumes by 1.6% on average. Its competing phases and elements may have used any of our builds. Put on one zero, their energies agreed within 0.13 meV per atom in nine of ten, but about one magnetic run in fifty ended in another state."}, "notes": ["A learned potential took the relaxation's first steps, and DFT finished it. No distortion of lower symmetry was looked for, except any that an order of spins or orbitals brings, so the crystal may be unstable against one.", "The values with spin–orbit coupling rest on a further run, with no atom moved. All the others leave it out.", "The hull is built from a list of measured and predicted phases of these elements, in the same method. Most of those were relaxed by a learned potential and then loosely by DFT, which in a few left the potential's cell as it was.", "In our tests the cohesive energies of 22 transition metals missed by 0.4 eV per atom on average, and a compound carries its elements' errors in proportion.", "The states at the Fermi level are averaged over about 0.1 eV.", "The formation energy is relative to fcc Ca, fcc Ir, hcp Zn and N₂ molecules.", "Our list of phases has no other structure of this formula, so none was compared."], "values": {"formation_energy_eV_per_atom": -0.618, "energy_above_hull_meV_per_atom": 100, "cohesive_energy_eV_per_atom": 4.13, "band_gap_eV": 0.0, "states_at_fermi_level_per_eV_per_atom": 0.25, "unenhanced_sommerfeld_coefficient_mJ_per_K2_per_mol_of_atoms": 0.58, "density_g_per_cm3": 6.19, "volume_Å3_per_atom": 18.87, "magnetic_order": "none", "formation_energy_with_spin_orbit_eV_per_atom": -0.612, "band_gap_with_spin_orbit_eV": 0.0, "states_at_fermi_level_with_spin_orbit_per_eV_per_atom": 0.25, "dimensions_of_bonding": 3, "is_polar": false, "nearest_neighbours_Å": {"Ir–N": 1.89, "Ca–N": 2.5, "Ca–Zn": 3.13}, "neighbours": {"Ca": "2 N at 2.50 Å (180° apart), 4 Ir at 3.13 Å and 4 Zn at 3.13 Å", "Ir": "2 N at 1.89 Å (180° apart) and 8 Ca at 3.13 Å", "Zn": "8 Ca at 3.13 Å", "N": "2 Ir at 1.89 Å (180° apart) and 4 Ca at 2.50 Å [NIr₂Ca₄ octahedron]"}, "shortest_distances_of_other_pairs_Å": {"Ca–Ca": 3.53, "Ir–Zn": 3.53, "Ir–Ir": 3.78, "Zn–Zn": 3.78}, "lowest_mixture_of_other_formulas": [{"formula": "Ca2Ir3Zn", "space_group": "Pmna", "share_of_atoms": 0.3, "formation_energy_eV_per_atom": -0.571, "structure_is_from": "our own calculations"}, {"formula": "Ca3N2", "space_group": "Ia-3", "share_of_atoms": 0.25, "formation_energy_eV_per_atom": -0.953, "structure_is_from": "the Materials Project"}, {"formula": "Ca2ZnN2", "space_group": "I4/mmm", "share_of_atoms": 0.25, "formation_energy_eV_per_atom": -0.869, "structure_is_from": "the Materials Project"}, {"formula": "CaIrZn2", "space_group": "Pnma", "share_of_atoms": 0.2, "formation_energy_eV_per_atom": -0.457, "structure_is_by_analogy": true}], "energy_above_that_mixture_meV_per_atom": 100}, "structure": {"cell": {"a": 4.998, "c": 3.776}, "sites": [["Ca", "2e", 0, 0.5, 0.5], ["Ir", "1a", 0, 0, 0], ["Zn", "1c", 0.5, 0.5, 0], ["N", "1b", 0, 0, 0.5]], "relaxed_in": "r²SCAN", "before_relaxation": {"source": "a calculated one from the Alexandria database", "space_group": "P4/mmm", "cell": {"a": 5.039, "c": 3.811}, "sites": [["Ca", "2e", 0, 0.5, 0.5], ["Ir", "1a", 0, 0, 0], ["Zn", "1c", 0.5, 0.5, 0], ["N", "1b", 0, 0, 0.5]]}}, "notes_on_the_results": {"notes": ["No lower state came from starting with parallel or opposed spins."]}, "run_times": {"relaxation_and_ground_state": ["The learned potential PET-MAD, first guess at the structure, which DFT may not use (5 atoms): 13 s on 4 vCPUs (AMD EPYC).", "r²SCAN single point, 11 runs: from 5 s (5 atoms, 320 k-points, light settings) to 18 s (10 atoms, 160 k-points, spin-polarised, light settings) on 4 vCPUs (AMD EPYC), summing to 1.9 min.", "r²SCAN relaxation, 2 runs (5 atoms): 12 s (384 k-points, 5 steps) and 13 s (882 k-points, 3 steps) on 4 vCPUs (AMD EPYC).", "r²SCAN single point with band energies (5 atoms, 448 k-points, bands at 228 k-points): 12 s on 4 vCPUs (AMD EPYC).", "r²SCAN single point with density of states (5 atoms, 250 k-points, 2,000-point k-mesh for the density of states): 11 s on 4 vCPUs (AMD EPYC).", "r²SCAN+SOC single point with density of states (5 atoms, 250 k-points, 2,000-point k-mesh for the density of states): 13 s on 16 vCPUs (AMD EPYC).", "Together these used 15 vCPU-minutes."]}}